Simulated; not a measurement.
{"formula": "CuSnF6", "space_group": "P-1", "property": "surface energy and band edges", "of": {"face": "(0 3 2)", "termination": "3 F, with CuSn at 0.14 Å beneath it as cut"}, "method": {"name": "r²SCAN on a slab, with HSE06 for the band edges that are marked so", "program": "dft", "known_error": "Magnets with a gap are untested, and on ten faces of other crystals ionisation energies were on average 0.8 eV too low in r²SCAN and 0.4 eV off in HSE06, and up to 1.7 and 1.1 too low."}, "notes": ["The slab was started in the crystal's magnetic order, and no other was tried at the face.", "The band edges are the crystal's own, and leave out the face's states in the gap.", "The moments are sizes, for each element's outermost atoms, however deep those lie. Each is within a sphere whose radius is about 0.4 of its atom's shortest bond, so a change in that bond at the face changes the value by that alone.", "The cut breaks 5.7 Cu–F (1.93 to 2.21 Å) and 5.7 Sn–F (1.94 to 2.00 Å) bonds per nm², for the two new faces together.", "The slab's atoms weren't shaken in DFT, so any distortion that orders the orbitals at the face may have been missed. In our tests with a U on six faces whose ions have a choice of orbitals, shaking lowered two surface energies, by 12 and 23%.", "The slab is bare and stoichiometric. A learned potential (PET-OMat) chose its cut and starting positions, from which r²SCAN relaxed it, with its middle held. A reconstruction may have been missed.", "The values leave out spin–orbit coupling.", "The remaining notes are on the crystal's structure and ground state.", "r²SCAN can choose the wrong magnetic order, or give one to a crystal that really has none."], "caution": "Some of these results are doubtful; see the notes after them.", "values": {"surface_energy_J_per_m2": 0.71, "ionisation_energy_eV": 8.32, "electron_affinity_eV": 7.11, "ionisation_energy_hse06_eV": 10.31, "electron_affinity_hse06_eV": 5.64, "gap_at_face_eV": 0.76, "filled_surface_states_above_valence_top_eV": 0.13, "empty_surface_states_below_conduction_bottom_eV": 0.32, "tensile_surface_stress_averaged_over_directions_N_per_m": 0.0, "outer_atoms_move_out_from_slab_middle_A": {"F": {"least": 0.05, "greatest": 1.1}}, "moment_within_spheres_of_topmost_atoms_μB": {"Cu": 0.69}, "their_moment_within_spheres_in_the_crystal_μB": {"Cu": 0.8}}, "structure": {"cell": {"a": 5.024, "b": 5.081, "c": 5.405, "alpha": 63.18, "beta": 89.67, "gamma": 62.09}, "sites": [["Cu", "1a", 0, 0, 0], ["Sn", "1f", 0.5, 0, 0.5], ["F", "2i", 0.1216, 0.1245, 0.2482], ["F", "2i", 0.2431, 0.1372, 0.7515], ["F", "2i", 0.4059, 0.4702, 0.2645]], "relaxed_in": "r²SCAN", "starting_structure": "a calculated one from the Materials Project", "slab": {"atoms": 176, "thickness_A": 16.4, "surface_cell": {"a": 10.05, "b": 13.99, "gamma": 88.5}}}, "ground_state": {"method": "r²SCAN", "program": "dft", "energy_above_hull_meV_per_atom": 0, "magnetic_order": "antiferromagnetic", "kind_of_order_is_decided_in_this_method": false}, "notes_on_the_results": {"notes": ["Relaxing forms new Sn–F bonds of 1.91 Å in place of severed ones.", "It moves F atoms by up to 1.9 Å, so the values are of a face that has rearranged, and may no longer end as it was cut.", "The remaining notes are on the crystal's structure and ground state.", "The crystal's relaxation began in space group R-3 with 8 atoms in the primitive cell, and didn't keep that symmetry.", "The magnetic order is undecided, since the lowest states are too close to rank with confidence.", "Without a U, the gap in r²SCAN of a compound with moments on an open d shell can be several times too narrow."]}, "run_times": {"this_property": ["The learned potential PET-OMat, first guess at the structure, which DFT may not use (16 atoms): 10 s on 4 vCPUs (AMD EPYC).", "The learned potential PET-OMat, screening and relaxations of candidate slabs, 5 runs: from 9 s (at most 96 atoms) to 7.6 min (at most 96 atoms, 13 faces) on 16 vCPUs (AMD EPYC), summing to 20 min.", "r²SCAN relaxation in a fixed cell, 8 runs (spin-polarised, cell with vacuum): from 49 s (32 atoms, 12 k-points, 7 steps) to 30 min (176 atoms, 6 k-points, 13 steps) on 16 vCPUs (AMD EPYC), summing to 54 min.", "r²SCAN single point, 14 runs (spin-polarised): from 11 s (16 atoms, 63 k-points) to 9.4 min (176 atoms, 9 k-points, cell with vacuum) on 16 vCPUs (AMD EPYC), summing to 29 min.", "r²SCAN single point with band energies, 4 runs (spin-polarised, cell with vacuum): from 2.1 min (80 atoms, 9 k-points, bands at 20 k-points) to 17 min (176 atoms, 9 k-points, bands at 14 k-points) on 16 vCPUs (AMD EPYC), summing to 31 min.", "r²SCAN single point with band energies (16 atoms, 32 k-points, bands at 1 k-point, spin-polarised): 16 s on 4 vCPUs (AMD EPYC).", "HSE06 single point with band energies (16 atoms, 32 k-points, bands at 2 k-points, spin-polarised): 66 s on 16 vCPUs (AMD EPYC).", "HSE06 single point, 3 runs (spin-polarised, cell with vacuum): from 1.9 min (48 atoms, 4 k-points) to 15 min (112 atoms, 4 k-points) on 16 vCPUs (AMD EPYC), summing to 19 min.", "Together these used 41 vCPU-hours.", "These runs were for 4 cuts of its faces together."]}}